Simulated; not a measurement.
{"formula": "Ca4Au5Sn3", "space_group": "Cm", "property": "Mössbauer parameters", "of": {"nucleus": "197Au"}, "method": {"name": "r²SCAN", "program": "dft", "known_error": "Those of linear gold(I) were 11 to 38% too small, and those of square-planar gold(III) up to 1.9 mm/s off, most of all where the measured one is near zero."}, "notes": ["Spin–orbit coupling is left out, which can move the gradients at and beside Au and Sn. In our tests it moved some heavy elements' by next to nothing, and Bi's in Bi₂Se₃ by over half.", "The line was fitted to shifts from −1.47 to +2.45 mm/s, so one outside that range may be further off."], "caution": "Some of these results are doubtful; see the notes after them.", "values": {"sites": {"Au1": {"isomer_shift_mm_per_s": null, "quadrupole_splitting_mm_per_s": 4.09, "Vzz_1e21_V_per_m2": 38.4, "asymmetry": 0.14, "Vzz_axis": "at 90° to its shortest bond (to Sn)"}, "Au2": {"isomer_shift_mm_per_s": null, "quadrupole_splitting_mm_per_s": 2.64, "Vzz_1e21_V_per_m2": 22.7, "asymmetry": 0.8, "Vzz_axis": "at 83° to its shortest bond (to Sn)"}, "Au3": {"isomer_shift_mm_per_s": null, "quadrupole_splitting_mm_per_s": 3.19, "Vzz_1e21_V_per_m2": 29.4, "asymmetry": 0.37, "Vzz_axis": "at 88° to its shortest bond (to Sn)"}, "Au4": {"isomer_shift_mm_per_s": null, "quadrupole_splitting_mm_per_s": 1.32, "Vzz_1e21_V_per_m2": 12.2, "asymmetry": 0.36, "Vzz_axis": "along c"}, "Au5": {"isomer_shift_mm_per_s": null, "quadrupole_splitting_mm_per_s": 3.43, "Vzz_1e21_V_per_m2": 32.3, "asymmetry": 0.01, "Vzz_axis": "at 82° to its shortest bond (to Sn)"}}}, "structure": {"cell": {"a": 11.183, "b": 4.696, "c": 10.896, "beta": 95.71}, "sites": [["Ca", "2a", 0, 0, 0], ["Ca", "2a", 0.2018, 0, 0.2724], ["Ca", "2a", 0.4969, 0, 0.493], ["Ca", "2a", 0.7041, 0, 0.8017], ["Au", "2a", 0.006, 0, 0.7061], ["Au", "2a", 0.29, 0, 0.9916], ["Au", "2a", 0.4952, 0, 0.2046], ["Au", "2a", 0.7035, 0, 0.0865], ["Au", "2a", 0.7849, 0, 0.4845], ["Sn", "2a", 0.2088, 0, 0.5817], ["Sn", "2a", 0.409, 0, 0.7816], ["Sn", "2a", 0.9055, 0, 0.2795]], "relaxed_in": "r²SCAN", "starting_structure": "a guess, made by putting other elements into another crystal's structure, and relaxing or resizing it with learned potentials"}, "ground_state": {"method": "r²SCAN", "program": "dft", "energy_above_hull_meV_per_atom": 9, "magnetic_order": "none"}, "notes_on_the_results": {"notes": ["The parameters are for atoms at rest. Velocities are for the γ ray of 77.3 keV. The splitting has the sign of eQVzz, for the ground level's tabulated quadrupole moment Q of +547 mb (Stone, IAEA, INDC(NDS)-0833, 2021). A site's number counts its element's sites in the structure's order.", "At Au1 the isomer shift comes out as +3.73 mm/s.", "At Au2 the isomer shift comes out as +4.12 mm/s.", "At Au3 the isomer shift comes out as +3.81 mm/s.", "At Au4 the isomer shift comes out as +3.97 mm/s.", "At Au4, a coarser mesh of k-points changes the quadrupole splitting by 0.07 mm/s.", "At Au5 the isomer shift comes out as +3.65 mm/s.", "By Löwdin's projections in the DFT code, Au1's d orbitals hold 9.67 electrons, and dxy + dx²−y² − (dxz + dyz)/2 − dz² is −0.06, with z along the axis of Vzz; Au3's d orbitals hold 9.68 electrons, and dxy + dx²−y² − (dxz + dyz)/2 − dz² is −0.04, with z along the axis of Vzz; Au5's d orbitals hold 9.67 electrons, and dxy + dx²−y² − (dxz + dyz)/2 − dz² is −0.07, with z along the axis of Vzz. These counts move charge from anions to cations, so they compare only between sites with like neighbours, and to about 0.03 electron. A positive imbalance makes Vzz more positive, but uneven p orbitals, which aren't counted, often outweigh it.", "The isomer shift is against a source in Pt, from the density at the nucleus by a straight line that is fitted to the measured shifts of 12 sites. It misses those by nearly a fifth of their range, so the shift isn't given as a value."]}, "run_times": {"this_property": ["r²SCAN single point with electric field gradients (12 atoms, 800 k-points): 90 s on 16 vCPUs (Intel Xeon).", "r²SCAN single point with electric field gradients on a coarser k-mesh as a check (12 atoms, 384 k-points): 2.7 min on 4 vCPUs (Intel Xeon).", "r²SCAN single point (12 atoms, 384 k-points): 38 s on 16 vCPUs (Intel Xeon).", "Together these used 45 vCPU-minutes."]}}